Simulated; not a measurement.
{"formula": "Pb3Ga3Ge2SbO14", "space_group": "P321", "property": "barrier to an ion's migration", "of": {"ion": "Pb", "charge": 2, "mechanism": "interstitial", "path": "the easiest that leads in all three directions"}, "method": {"name": "r²SCAN in a supercell, on paths from nudged elastic bands in the learned potential PET-MAD", "program": "The DFT code, with UPET 0.3.1 and ASE 3.30 for the paths", "known_error": "For insulators' own interstitials we have compared only four barriers with measurements, and plain r²SCAN was 0.2 to 0.4 eV too low for F in three fluorites, and 0.06 for Ag in AgBr; the highest of those barriers is about 1.0 eV."}, "notes": ["The barrier is the least energy, above the lowest form of one isolated interstitial, at which the hops that were found join into one network in three directions. The energy to make the interstitial, its binding to other defects, and zero-point motion are left out.", "The potential's own figures and the hops' lengths come from structures that the learned potential PET-MAD relaxed and DFT didn't. The potential was trained on r²SCAN, and has no notion of charge.", "Within one search, any second potential only recalculates the energies, with no atom moved, and its figures aren't given here.", "The search follows a limited number of forms and hops, and can miss a lower path.", "Fixed settings of the search for hops, unless a run says otherwise: BFGS relaxes the defect's forms to 0.015 eV/Å or for 150 steps, whichever comes first. Each hop is first relaxed halfway along, in up to 5 of the roomiest ways past the atoms in between. Only hops that may bear on a barrier, and a few more, get a band, by one of those ways. Another way gets one only if its middle lies below that band's top, so a lower way can be missed. A band starts with 5 to 9 images between its ends, and has springs of 1 eV/Å² and the improved tangent. FIRE moves it to 0.3 eV/Å or for 25 steps, and then, with its top image climbing and looser limits for the others, to 0.04 eV/Å or for 80 steps. A band that passes a resting place is split there. A top image that hasn't settled is then moved on its own, by BFGS. A hop is given up if its ends relax to other places, if over 0.12 eV/Å is left on its top image, or if an atom jumps over 2.2 Å between images. In a larger cell BFGS relaxes each form and saddle to 0.01 eV/Å or for 110 steps, with a saddle kept from moving along its unstable mode, or along its band if none is found. It counts as lost there if its fastest atom's distance to one of its 4 nearest neighbours changes by over 0.3 Å. Any band still running 120 minutes into the search is stopped, and so is any relaxation at 180 minutes.", "Fixed settings of the denser bands in PET-MAD: up to 12 hops that still have no saddle, and may decide the easiest path or the barrier that was asked for, get such bands from two starts, and keep the lower. Those have 7 to 35 images between their ends, whatever number the run has set, and springs of 5 eV/Å². FIRE moves them whole for up to 250 steps, and only then do their top images climb, by BFGS. They are given up 220 minutes into the search, and in this potential the search's other two limits on time are 180 minutes longer than usual.", "Fixed settings of DFT's correction of a hop: it takes up to 10 quasi-Newton steps, which start from the potential's force constants and move no atom over 0.2 Å. They end once the next is predicted to change the energy by under 0.02 eV, or 0.06 after the last that is allowed, and that change is added. A saddle whose first forces reach 0.15 eV/Å (rms) is also tested by a step off it, if any step is left.", "The values leave out spin–orbit coupling.", "The remaining notes are on the crystal's structure and ground state.", "The gap in r²SCAN is typically 20 to 30% too narrow, by our tests.", "With spin–orbit coupling a gap in r²SCAN is usually too narrow, so it needn't be nearer the real one than the gap without."], "caution": "Some of these results are doubtful; see the notes after them.", "values": {"barrier_in_all_three_directions_eV": 1.03, "hops_calculated_in_DFT": [{"between": "form A and form B", "atoms_move_by_Å": [2.6, 2.41], "saddle_above_the_lowest_form_eV": 1.03}, {"between": "form A and form B", "length_Å": 3.14, "saddle_above_the_lowest_form_eV": 1.08}, {"between": "form A and form B", "atoms_move_by_Å": [2.6, 2.41], "saddle_above_the_lowest_form_eV": 1.09}], "neighbours_of_the_ion_that_moves_farthest": {"at_the_limiting_saddle": "2 O at 2.12 to 2.46 Å, 3 more O at 2.66 to 2.90 Å and 2 Ge at 2.92 to 3.41 Å", "nearest_other_atom_there": "Pb at 2.85 Å", "nearest_O_there_had_they_not_moved": "1.69 to 2.33 Å", "nearest_O_when_it_is_on_its_lattice_site": "8 at 2.51 to 2.90 Å"}, "by_the_learned_potential_alone": {"barrier_in_all_three_directions_without_size_correction_eV": null, "energies_along_the_limiting_hop_without_size_correction_eV": [0.0, 0.12, 0.61, 1.1, 0.9, 0.64, 0.43], "limiting_hop_bows_by_Å": 0.3}}, "structure": {"cell": {"a": 8.465, "c": 5.126}, "sites": [["Pb", "3e", 0.4207, 0, 0], ["Ga", "3f", 0.7523, 0, 0.5], ["Ge", "2d", "1/3", "2/3", 0.4758], ["Sb", "1a", 0, 0, 0], ["O", "2d", "1/3", "2/3", 0.8114], ["O", "6g", 0.0903, 0.2164, 0.7692], ["O", "6g", 0.1655, 0.7041, 0.3308]], "relaxed_in": "r²SCAN", "starting_structure": "a calculated one from the Materials Cloud three-dimensional crystals database, as copied in the data set Massive Atomic Diversity"}, "ground_state": {"method": "r²SCAN", "program": "dft", "energy_above_hull_meV_per_atom": 0, "magnetic_order": "none"}, "notes_on_the_results": {"notes": ["The supercell has 69 atoms and repeats every 9.9 Å, with the crystal's lattice held. The interstitial is made by adding Pb²⁺, against a uniform background charge, so no polaron goes with it.", "As the potential relaxes it in this supercell, without DFT, the interstitial can rest in several forms. Form A is at (0.25, 0.46, 0.01), with 3 O at 2.25 to 2.52 Å, 4 more O at 2.85 to 3.19 Å, 2 Ge at 3.11 to 3.36 Å, 2 Ga at 3.26 to 3.29 Å, 1 Sb at 3.35 Å and 2 Pb at 2.93 to 2.98 Å. Form B, which is 0.43 eV higher, is at (0.00, 0.37, 0.50), with 4 O at 2.32 to 2.53 Å, 2 more O at 2.73 Å, 2 Ge at 2.95 Å, 3 Ga at 3.00 to 3.25 Å and 2 Pb at 3.05 Å.", "The path also needs 1 other kind of hop, with a lower saddle, which this calculation left to the potential.", "The barrier isn't corrected for the strain between the defect and its periodic copies, which is often worth 0.1 eV. The potential's correction, from a cell of 276 atoms (15.4 Å), wasn't applied, since not every form and saddle could be followed into that cell. With the larger cell's energies, the potential's own barrier would go from 1.10 to 1.00 eV. No elastic band was run there, and its forms and saddles were only relaxed again, so one of them may have turned into another.", "On the potential's interstitial and saddle, r²SCAN found forces of 0.13 eV/Å (rms). Relaxing them in r²SCAN moved atoms by up to 0.11 Å. That took 1 step for the interstitial and 1 step for the saddle.", "Of 16 candidate hops, the potential has a finished band for 14. The search dropped 1 of the 16 beforehand, for lying over about 5 eV halfway or for sliding to another resting place. With no correction for the cell's size, it has the limiting hop's top at 1.10 eV. The lowest hops that this calculation left to the potential are one from form A to form A, in which 2 atoms move together, by 2.41 and 2.00 Å, with its top at 0.40 eV; one from form A to form A, of 2.63 Å in the ab plane, at 0.54 eV; one from form A to form A, in which 2 atoms move together, by 2.00 and 2.00 Å, at 0.54 eV. Those with no finished band include one from form A to form B, in which 2 atoms move, by 2.60 and 2.00 Å, whose roughly relaxed middle lies at 2.27 eV.", "The easiest path, which crosses the crystal along a, or along a like direction in a separate row, takes 0.33 eV, by a calculation that rests partly on structures which only the potential relaxed.", "The potential's own barrier has no value, since the top of a hop that may decide the barrier changes from 0.40 to 0.17 eV between supercells of 69 and 276 atoms. Taken as they stand, its energies give 1.10 eV in this supercell."]}, "run_times": {"this_property": ["The learned potential PET-MAD, relaxations and nudged elastic bands for an interstitial's hops, then single points of the smaller cell in PET-OMat (70 atoms, at least 14 paths, minima and saddles relaxed again with 277 atoms): 60 min on 16 vCPUs (AMD EPYC).", "The learned potential PET-MAD, finite-difference Hessian to precondition DFT's steps, 4 runs (70 atoms): 52 to 72 s each on 4 vCPUs (AMD EPYC), summing to 4.2 min.", "r²SCAN single point, 8 runs (70 atoms, 1 k-point, charged cell): 20 to 32 s each on 4 vCPUs (Intel Xeon), summing to 3.3 min.", "Together these used 16 vCPU-hours."]}}